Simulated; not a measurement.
{"formula": "C11H15ClN2O3S", "space_group": "P-1", "property": "effective masses", "method": {"name": "r²SCAN+rVV10 without spin–orbit coupling or phonons, as the bare bands' conductivity masses, averaged over each edge's carriers at 300 K", "program": "The DFT code and BoltzTraP2 26.3.1"}, "notes": ["A carrier's mass is the harmonic mean over directions.", "The distance to the next band is the least at one k-point, among the states within 0.1 eV of the edge.", "A density-of-states mass gives the effective density of states at 300 K, and can lie under the conductivity mass where a band isn't parabolic.", "Values are capped at 50 mₑ. A heavier mass is only rough, and the interpolation's noise can make it far too light.", "Coordinates of k are in the reciprocal axes of the conventional cell.", "The remaining notes are on the crystal's structure and ground state.", "In a crystal of molecules, the gap in r²SCAN+rVV10 was typically 35 to 45% narrower than by G₀W₀ in our tests."], "caution": "Some of these results are doubtful; see the notes after them.", "values": {"electron_mass_mₑ": 5.2, "electron_masses_by_direction_mₑ": {"at 16° from b": 2.2, "at 16° from the normal to the bc plane": 11, "at 2° from the normal to the ab plane": 35}, "electron_density_of_states_mass_mₑ": 6.4, "effective_density_of_conduction_states_at_300_K_per_cm3": 4.1e+20, "conduction_bottom_at": "zone-boundary point k = (0.5, 0, −0.5)", "distance_to_the_next_conduction_band_eV": 0.15, "hole_mass_mₑ": 33, "hole_masses_by_direction_mₑ": {"at 15° from a": 16, "at 13° from [1−1−1]": "over 50", "at 24° from [1−11]": "over 50"}, "hole_density_of_states_mass_mₑ": 15, "effective_density_of_valence_states_at_300_K_per_cm3": 1.4e+21, "valence_top_at": "Γ", "distance_to_the_next_valence_band_eV": 0.0}, "structure": {"cell": {"a": 8.347, "b": 8.444, "c": 10.254, "alpha": 75.62, "beta": 85.82, "gamma": 62.54}, "sites": [["C", "2i", -0.0034, 0.1259, 0.0978], ["C", "2i", 0.0638, 0.4424, 0.8061], ["C", "2i", 0.1077, 0.315, 0.9316], ["C", "2i", 0.1436, 0.0195, 0.7178], ["C", "2i", 0.1727, 0.8888, 0.8559], ["C", "2i", 0.1906, 0.4931, 0.7409], ["C", "2i", 0.2796, 0.1821, 0.5408], ["C", "2i", 0.2796, 0.2427, 0.9933], ["C", "2i", 0.3101, 0.0443, 0.6743], ["C", "2i", 0.3627, 0.4166, 0.8016], ["C", "2i", 0.4053, 0.2941, 0.9278], ["H", "2i", 0.0715, 0.4963, 0.2391], ["H", "2i", 0.0304, 0.1535, 0.7198], ["H", "2i", 0.105, 0.9684, 0.6436], ["H", "2i", 0.1531, 0.6506, 0.0525], ["H", "2i", 0.1549, 0.5939, 0.6449], ["H", "2i", 0.1641, 0.3148, 0.5412], ["H", "2i", 0.2117, 0.9388, 0.931], ["H", "2i", 0.2834, 0.7519, 0.8579], ["H", "2i", 0.2531, 0.805, 0.2798], ["H", "2i", 0.3133, 0.15, 0.092], ["H", "2i", 0.3488, 0.0962, 0.7484], ["H", "2i", 0.373, 0.6837, 0.4333], ["H", "2i", 0.3984, 0.2017, 0.5113], ["H", "2i", 0.4249, 0.9127, 0.67], ["H", "2i", 0.4633, 0.7593, 0.0236], ["O", "2i", 0.1472, 0.0108, 0.1491], ["O", "2i", 0.3736, 0.515, 0.1684], ["O", "2i", 0.4377, 0.6412, 0.6174], ["N", "2i", 0.0267, 0.7294, 0.0078], ["N", "2i", 0.3271, 0.6796, 0.3453], ["S", "2i", 0.4709, 0.5226, 0.2759], ["Cl", "2i", 0.2272, 0.1097, 0.4038]], "relaxed_in": "r²SCAN+rVV10", "starting_structure": "a measured one from the Crystallography Open Database"}, "ground_state": {"method": "r²SCAN+rVV10", "program": "dft", "energy_above_hull_meV_per_atom": 202, "magnetic_order": "none"}, "notes_on_the_results": {"notes": ["Holes, whose edge lies at Γ: 15.6 mₑ at 15° from a, 68 at 13° from [1−1−1] and 89 at 24° from [1−11], with a harmonic mean of 33.3. Their density-of-states mass, with all bands and valleys, is 14.6 mₑ. At the edge's own wavevector, the next band lies 0.05 eV lower. Among the states within 0.1 eV of the edge, that vertical distance falls to zero.", "HSE06 puts the valence top at zone-boundary point k = (0, 0.5, 0), so the holes' masses may differ from these.", "The remaining notes are on the crystal's structure and ground state.", "Its volume ends 7% smaller than in the measured structure from which it began. The calculation leaves out thermal and zero-point expansion."], "on_the_method": {"known_error": "We have no test on crystals of molecules or on bands as narrow as its electrons' and holes', whose masses depend strongly on the functional, and whose real carriers often hop as small polarons."}}, "run_times": {"this_property": ["r²SCAN+rVV10 single point with band energies, 5 runs (66 atoms, 18 k-points): from 22 s (bands at 51 k-points) to 57 s (bands at 320 k-points) on 16 vCPUs, summing to 3.3 min.", "BoltzTraP2, band interpolation and Boltzmann transport (66 atoms, 4 bands, 318 irreducible k-points): 3 s on 4 vCPUs (Intel Xeon).", "Together these used 53 vCPU-minutes."]}}